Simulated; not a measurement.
{"material": "amorphous SiO₂/largely crystalline HfO₂ with an oxide layer of 75% Li and 25% Ba", "family": "dipole layers between amorphous silica and largely crystalline hafnia", "design": {"dopant": "Li", "codopant": "Ba", "share": 25}, "added_cations_1e14_per_cm2": {"Ba": 1.81, "Li": 5.44}, "method": "Learned potentials made this structure. NEP89 quenched the two films, and PET-MAD relaxed them, and then, with every mass set to 25 u, melted the middle of the stack at 5000 K, held it at 3200 K for 4.5 ps, cooled it to 1400 K in 9 ps and then to 100 K, and relaxed it. r²SCAN at 500 eV (PAW, Γ point, dipole correction) then relaxed it for up to 12 steps, towards 0.12 eV/Å. Atoms tagged 0 stayed where the potentials put them, and those tagged 2 moved as one body. The undoped stacks' and crystalline oxides' values were calculated beforehand in the DFT code, with the same PAW files. A threshold shift is the vacuum step of a blank, which is the same stack with a layer of HfO₂, less this stack's.", "check_against_measurements": "This method missed its check: for six elements, differences between mean shifts were 0.32 V off, where 0.25 was allowed and predicting no change gives 0.44. That supports a large change's direction, and not its size. The other quantities are unchecked. No measured shift was compared for Ba. No measured shift was compared for Li.", "limits": "There is no silicon channel, gate metal or fixed charge, and the layer was put at the interface by hand. The potentials have no explicit long-range electrostatics. PET-MAD's energies favour large dipoles more than r²SCAN's do, so it probably exaggerates differences between layers. The slab's free faces can set its gap. The melt's height is fixed by an assumed volume for each oxide, which the added thickness mostly repeats.", "note": "This is one small glass. Its step scatters from glass to glass by 0.6 to 1.2 V, depending on the layer, so only the mean of many is a prediction. A state's shares are as the DFT code divides it among the atoms, and another division would give other shares.", "zero_of_the_shifts": "The blank only adds HfO₂ to HfO₂, which should shift nothing, yet its vacuum step lies 0.26 ± 0.05 V from that of the stack with no layer, for an unknown cause. So the zero of these shifts is unsure by about that much, and those from the blank were mostly more negative than the measured ones.", "threshold_shift_of_all_cells_V": {"mean": -1.077, "standard_error": 0.077, "cells": 126, "mean_from_the_stack_with_no_layer": -0.805}, "r2SCAN": {"vacuum_step_hafnia_less_silica_eV": -0.323, "slab_gap_eV": 4.41, "highest_filled_state_shares": {"O": 0.94, "Si": 0.01, "Hf": 0.03, "Li": 0.02, "Ba": 0.0}, "lowest_empty_state_shares": {"O": 0.49, "Si": 0.0, "Hf": 0.5, "Li": 0.0, "Ba": 0.0}, "threshold_shift_V": -1.453, "largest_force_left_eV_per_angstrom": 0.11, "dopants": {"Ba": {"effective_coordination_number": 4.6, "oxygen_bond_angstrom": 2.671, "share_of_its_oxygens_on_Si": 0.82, "share_of_its_oxygens_on_Hf": 0.36}, "Li": {"effective_coordination_number": 3.1, "oxygen_bond_angstrom": 1.976, "share_of_its_oxygens_on_Si": 0.56, "share_of_its_oxygens_on_Hf": 0.72}}, "Si_O_Si_bridges": 39, "oxygens_on_one_Si": 18, "O_O_bonds": 0}, "structure_from_the_learned_potentials": {"cell_angstrom": [10.5, 10.5, 29.0], "elements": "O O Si O Si Si Si O O O O Si O O O O O O O Si O Si O Si O Si Si O O Si O Si O O O O O Si O O Si O Si Si O O Si O O O O Si Si O O O Si O Si O O O O O O O O Si O Si Si O O O O O Hf O O Hf Hf Hf O O Hf O O O O O Hf O O Hf Hf Hf Hf O O O O O Hf O Hf O O O Hf O O O O O O O Hf Hf Hf Hf Hf O Hf Hf O O O O O O Hf O O Hf O O O Hf O O Hf O O O Li O Ba O O Li Li O Li Ba O Li Li", "tags": "1010111001001001011010101001001001000011101110100000010011100111011000101121211111112112222112121211112112212112222211111121211111112111122111111111111111111", "positions_angstrom": [[1.664, 2.362, 11.582], [4.858, 1.587, 7.918], [5.138, 7.018, 9.762], [4.294, 5.002, 6.996], [0.598, 3.561, 11.563], [3.122, 1.634, 11.785], [10.316, 6.144, 16.746], [9.667, 4.363, 6.401], [8.791, 8.791, 8.544], [7.512, 9.958, 15.084], [9.619, 6.216, 8.064], [8.195, 3.984, 7.022], [4.16, 8.489, 12.298], [8.882, 0.385, 5.45], [7.023, 5.058, 6.665], [10.025, 3.291, 10.414], [2.601, 3.229, 6.185], [3.532, 1.171, 10.216], [7.623, 2.534, 10.902], [2.325, 1.642, 6.286], [2.09, 7.48, 11.133], [7.65, 1.052, 6.295], [8.817, 5.43, 16.736], [9.894, 7.629, 8.8], [5.487, 10.244, 13.45], [5.708, 5.776, 7.253], [1.197, 8.036, 6.525], [8.03, 5.094, 11.05], [0.794, 8.129, 8.122], [0.125, 5.529, 6.97], [4.436, 6.223, 11.028], [8.999, 10.402, 8.55], [2.305, 1.253, 7.889], [3.077, 6.211, 13.287], [0.942, 1.291, 5.543], [7.701, 0.554, 7.847], [5.988, 5.991, 8.841], [3.509, 1.893, 8.796], [6.358, 0.421, 10.374], [1.259, 5.055, 11.186], [3.419, 7.088, 11.994], [0.524, 9.231, 5.672], [3.274, 2.844, 15.523], [3.962, 9.69, 13.421], [0.008, 3.868, 13.042], [8.339, 3.732, 8.618], [6.906, 0.388, 13.895], [3.242, 3.494, 8.805], [4.696, 9.592, 7.362], [5.389, 7.23, 6.592], [7.774, 2.646, 6.242], [4.857, 0.524, 6.66], [4.173, 8.086, 7.269], [0.158, 6.7, 12.838], [3.883, 7.493, 8.763], [3.593, 0.827, 5.677], [8.49, 3.804, 10.265], [0.349, 5.484, 15.391], [0.741, 6.629, 11.356], [1.544, 5.079, 7.63], [6.196, 0.616, 5.762], [7.901, 0.312, 12.552], [4.226, 2.591, 12.32], [10.109, 7.298, 10.364], [0.556, 6.672, 5.904], [9.007, 0.391, 10.098], [6.076, 8.144, 10.313], [10.387, 0.167, 6.03], [2.803, 8.039, 6.408], [2.924, 4.26, 7.4], [7.701, 0.883, 11.026], [10.269, 0.291, 7.64], [5.095, 2.831, 20.285], [8.616, 0.985, 20.743], [6.181, 4.571, 21.727], [10.016, 7.707, 16.792], [1.906, 6.318, 22.704], [10.203, 3.095, 18.441], [2.443, 3.698, 14.492], [8.999, 8.228, 18.612], [7.008, 6.11, 15.994], [6.614, 2.846, 16.202], [6.738, 1.9, 14.374], [8.586, 8.19, 20.721], [9.591, 1.069, 22.481], [7.711, 2.751, 19.228], [0.735, 1.104, 19.471], [6.179, 1.071, 21.734], [8.377, 2.819, 22.828], [3.236, 8.069, 22.665], [7.069, 6.324, 21.108], [5.097, 6.624, 16.641], [7.757, 6.408, 19.147], [1.906, 9.815, 22.707], [4.165, 8.086, 20.824], [7.069, 2.82, 21.109], [1.768, 2.748, 18.855], [8.375, 6.313, 22.824], [3.582, 1.294, 15.173], [5.165, 6.323, 20.14], [9.972, 9.958, 18.21], [0.133, 5.581, 18.278], [9.593, 4.57, 22.469], [7.148, 4.405, 14.914], [3.74, 0.585, 17.025], [3.232, 1.067, 22.655], [0.154, 2.811, 21.765], [2.448, 2.558, 16.966], [7.069, 9.821, 21.112], [8.587, 4.603, 20.722], [2.713, 6.341, 20.866], [8.374, 9.815, 22.834], [0.154, 6.317, 21.768], [0.153, 9.815, 21.777], [6.178, 8.071, 21.736], [0.866, 4.564, 23.541], [4.146, 4.562, 20.812], [4.178, 1.072, 20.824], [3.569, 7.99, 16.555], [8.558, 4.519, 18.61], [1.916, 6.436, 18.906], [2.948, 4.575, 18.975], [9.591, 8.069, 22.477], [6.893, 10.159, 17.057], [3.234, 4.571, 22.653], [0.583, 7.96, 19.369], [3.214, 1.088, 18.945], [2.619, 9.756, 20.816], [3.487, 8.941, 14.769], [6.735, 4.415, 17.537], [1.387, 5.194, 13.807], [5.111, 9.822, 20.288], [0.866, 1.069, 23.55], [9.21, 1.303, 18.767], [7.484, 8.111, 17.135], [7.714, 6.999, 14.439], [5.62, 1.317, 17.194], [1.905, 2.816, 22.702], [0.865, 8.064, 23.549], [7.55, 9.891, 19.007], [1.452, 9.747, 19.013], [8.134, 1.418, 16.992], [4.975, 9.425, 17.082], [2.624, 2.836, 20.818], [8.634, 8.365, 15.448], [2.275, 9.667, 17.186], [7.938, 7.668, 12.025], [2.182, 6.608, 16.933], [4.666, 3.578, 15.928], [5.994, 7.106, 18.366], [4.52, 4.846, 17.342], [2.983, 0.237, 12.636], [9.016, 4.739, 14.261], [5.884, 4.178, 12.635], [3.316, 7.978, 18.88], [5.129, 9.682, 10.715], [6.42, 1.598, 9.017]]}, "structure_after_r2SCAN": {"cell_angstrom": [10.5, 10.5, 29.0], "elements": "O O Si O Si Si Si O O O O Si O O O O O O O Si O Si O Si O Si Si O O Si O Si O O O O O Si O O Si O Si Si O O Si O O O O Si Si O O O Si O Si O O O O O O O O Si O Si Si O O O O O Hf O O Hf Hf Hf O O Hf O O O O O Hf O O Hf Hf Hf Hf O O O O O Hf O Hf O O O Hf O O O O O O O Hf Hf Hf Hf Hf O Hf Hf O O O O O O Hf O O Hf O O O Hf O O Hf O O O Li O Ba O O Li Li O Li Ba O Li Li", "tags": "1010111001001001011010101001001001000011101110100000010011100111011000101121211111112112222112121211112112212112222211111121211111112111122111111111111111111", "positions_angstrom": [[1.796, 2.648, 11.556], [4.858, 1.587, 7.918], [5.211, 7.125, 9.72], [4.294, 5.002, 6.996], [0.777, 3.894, 11.584], [3.267, 1.931, 11.734], [10.758, 6.775, 16.772], [9.667, 4.363, 6.401], [8.791, 8.791, 8.544], [7.788, 10.502, 15.154], [9.619, 6.216, 8.064], [8.195, 3.984, 7.022], [4.36, 8.914, 12.267], [8.882, 0.385, 5.45], [7.023, 5.058, 6.665], [10.176, 3.708, 10.425], [2.601, 3.229, 6.185], [3.553, 1.211, 10.229], [7.858, 2.71, 10.958], [2.325, 1.642, 6.286], [2.241, 7.838, 11.142], [7.65, 1.052, 6.295], [9.203, 6.088, 16.723], [9.894, 7.629, 8.8], [5.718, 10.658, 13.519], [5.708, 5.776, 7.253], [1.197, 8.036, 6.525], [8.03, 5.312, 10.948], [0.794, 8.129, 8.122], [0.125, 5.529, 6.97], [4.576, 6.533, 11.122], [8.999, 10.402, 8.55], [2.305, 1.253, 7.889], [3.237, 6.718, 13.358], [0.942, 1.291, 5.543], [7.701, 0.554, 7.847], [5.988, 5.991, 8.841], [3.509, 1.893, 8.796], [6.476, 0.622, 10.458], [1.503, 5.367, 11.226], [3.588, 7.505, 12.016], [0.524, 9.231, 5.672], [3.635, 3.376, 15.507], [4.204, 10.098, 13.444], [0.245, 4.211, 13.085], [8.339, 3.732, 8.618], [7.142, 0.824, 13.926], [3.242, 3.494, 8.805], [4.696, 9.592, 7.362], [5.389, 7.23, 6.592], [7.774, 2.646, 6.242], [4.857, 0.524, 6.66], [4.173, 8.086, 7.269], [0.336, 7.014, 12.841], [3.883, 7.493, 8.763], [3.593, 0.827, 5.677], [8.584, 4.007, 10.249], [0.752, 5.939, 15.474], [0.927, 6.922, 11.364], [1.544, 5.079, 7.63], [6.196, 0.616, 5.762], [8.109, 0.59, 12.588], [4.42, 2.939, 12.008], [10.218, 7.404, 10.361], [0.556, 6.672, 5.904], [9.07, 0.444, 10.08], [6.154, 8.318, 10.099], [10.387, 0.167, 6.03], [2.803, 8.039, 6.408], [2.924, 4.26, 7.4], [7.854, 1.076, 11.05], [10.269, 0.291, 7.64], [5.474, 3.469, 20.298], [8.992, 1.614, 20.751], [6.56, 5.208, 21.74], [10.375, 8.33, 16.775], [2.285, 6.955, 22.717], [10.58, 3.729, 18.408], [2.809, 4.124, 14.388], [9.365, 8.831, 18.614], [7.358, 6.688, 15.983], [6.996, 3.385, 16.197], [6.993, 2.369, 14.342], [8.964, 8.805, 20.733], [9.97, 1.706, 22.494], [8.095, 3.387, 19.242], [1.086, 1.76, 19.493], [6.558, 1.708, 21.747], [8.756, 3.456, 22.841], [3.614, 8.706, 22.678], [7.448, 6.96, 21.122], [5.42, 7.173, 16.67], [8.102, 7.017, 19.162], [2.285, 10.452, 22.72], [4.547, 8.721, 20.841], [7.448, 3.457, 21.122], [2.15, 3.383, 18.863], [8.754, 6.95, 22.837], [3.941, 1.816, 15.213], [5.541, 6.953, 20.169], [10.323, 10.582, 18.255], [0.43, 6.244, 18.358], [9.972, 5.206, 22.482], [7.546, 4.935, 14.911], [4.097, 1.175, 17.08], [3.61, 1.704, 22.668], [0.533, 3.448, 21.778], [2.832, 3.181, 16.964], [7.448, 10.458, 21.125], [8.974, 5.234, 20.731], [3.095, 6.97, 20.896], [8.754, 10.452, 22.847], [0.532, 6.954, 21.781], [0.532, 10.452, 21.79], [6.558, 8.708, 21.748], [1.245, 5.201, 23.554], [4.525, 5.198, 20.835], [4.557, 1.714, 20.848], [3.884, 8.532, 16.62], [8.939, 5.159, 18.599], [2.241, 7.063, 18.982], [3.296, 5.206, 18.987], [9.97, 8.706, 22.49], [7.209, 10.722, 17.102], [3.612, 5.208, 22.666], [0.945, 8.604, 19.417], [3.567, 1.736, 18.975], [2.996, 10.382, 20.825], [3.74, 9.345, 14.783], [7.118, 4.977, 17.499], [1.634, 5.59, 13.825], [5.482, 10.462, 20.298], [1.245, 1.706, 23.564], [9.576, 1.947, 18.767], [7.825, 8.688, 17.162], [7.914, 7.636, 14.418], [5.969, 1.911, 17.248], [2.284, 3.453, 22.715], [1.244, 8.7, 23.562], [7.906, 10.483, 19.03], [1.783, 10.402, 19.055], [8.473, 2.017, 16.989], [5.3, 10.003, 17.058], [3.002, 3.474, 20.835], [8.963, 8.958, 15.424], [2.636, 10.265, 17.255], [8.035, 7.938, 11.96], [2.364, 7.249, 16.979], [5.033, 4.137, 15.842], [6.34, 7.676, 18.391], [4.908, 5.378, 17.326], [3.177, 0.653, 12.751], [9.375, 5.034, 14.39], [6.07, 4.451, 12.73], [3.71, 8.52, 18.882], [5.237, 9.848, 10.614], [6.437, 1.687, 9.024]]}, "run_times": ["melt and quench of 2 cells with the learned potential PET-MAD, 64 runs (157 atoms): 1,957 to 4,808 s each on 4 vCPUs (AMD EPYC, Intel Xeon).", "r²SCAN relaxation, 126 runs (157 atoms): 85 to 944 s each on 16 vCPUs (AMD EPYC, Intel Xeon).", "HSE06 single point, 4 runs (157 atoms): 383 to 562 s each on 16 vCPUs (AMD EPYC)."]}